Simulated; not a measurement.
{"formula": "ZnMnO(AsO4)", "space_group": "Pnma", "property": "relaxed structure and formation energy", "method": {"name": "r²SCAN+U (U = 1.7 eV on Mn)", "program": "dft", "known_error": "On oxides and halides with a U in our tests, it missed measured formation enthalpies by 0.03 eV per atom and volumes by 1% on average. Its competing phases and elements may have used any of our builds. Put on one zero, their energies agreed within 0.13 meV per atom in nine of ten, but about one magnetic run in fifty ended in another state."}, "notes": ["The hull is built from a list of measured and predicted phases of these elements, in the same method. Most of those were relaxed by a learned potential and then loosely by DFT, which in a few left the potential's cell as it was.", "The energies of the metals with a U, and of O₂, F₂ and Cl₂, each have a shift that is fitted to measured formation enthalpies.", "A label such as O1 counts that element's sites, in the structure's order.", "The formation energy is relative to hcp Zn, Mn's fitted energy, black As (not its usual form) and O₂'s fitted energy.", "In our tests on oxides, the gap in r²SCAN with a U missed measured ones by 0.5 eV on average, and was about as often too wide as too narrow.", "r²SCAN+U can choose the wrong magnetic order, or give one to a crystal that really has none."], "caution": "Some of these results are doubtful; see the notes after them.", "structure": {"cell": {"a": 8.028, "b": 6.121, "c": 8.261}, "sites": [["Zn", "4c", 0.0161, 0.25, 0.3066], ["Mn", "4a", 0, 0, 0], ["As", "4c", 0.3552, 0.25, 0.8327], ["O", "4c", 0.0103, 0.25, 0.5323], ["O", "4c", 0.1651, 0.25, 0.9178], ["O", "4c", 0.4012, 0.25, 0.4052], ["O", "8d", 0.128, 0.5227, 0.2153]], "relaxed_in": "r²SCAN+U (U = 1.7 eV on Mn)", "before_relaxation": {"source": "a calculated one from the Materials Project", "space_group": "P2_12_12_1", "cell": {"a": 6.208, "b": 8.249, "c": 8.393}, "sites": [["Zn", "4a", 0.0045, 0.2491, 0.3059], ["Mn", "4a", 0.243, 0.7503, 0.5003], ["As", "4a", 0.0084, 0.1046, 0.6696], ["O", "4a", 0.0042, 0.4142, 0.9098], ["O", "4a", 0.0064, 0.1491, 0.0917], ["O", "4a", 0.0278, 0.2538, 0.5295], ["O", "4a", 0.2221, 0.6307, 0.7157], ["O", "4a", 0.2388, 0.1235, 0.787]]}}, "values": {"formation_energy_eV_per_atom": -1.698, "energy_above_hull_meV_per_atom": 26, "band_gap_eV": 1.1, "gap_is_direct": false, "least_direct_gap_eV": 1.35, "density_g_per_cm3": 4.5, "volume_Å3_per_atom": 12.69, "magnetic_order": "ferromagnetic", "kind_of_order_is_decided_in_this_method": true, "net_moment_μB_per_formula_unit": 4.0, "dimensions_of_bonding": 3, "is_polar": false, "nearest_neighbours_Å": {"As–O": 1.67, "Zn–O": 1.87, "Mn–O": 1.89}, "neighbours": {"Zn": "4 O (1 at 1.87, 1 at 1.98 and 2 at 2.04 Å) [ZnO₄, with angles of 83, 110, 112 and 151°]", "Mn": "6 O (2 at 1.89, 2 at 2.06 and 2 at 2.14 Å) [MnO₆ octahedron, uneven bonds, angles 79 to 101°]", "As": "4 O (1 at 1.67, 1 at 1.68 and 2 at 1.70 Å) [AsO₄ tetrahedron]", "O1": "1 As at 1.67 Å and 1 Zn at 1.87 Å (As–O–Zn 133°)", "O2": "1 As at 1.68 Å and 2 Mn at 2.14 Å", "O3": "2 Mn at 1.89 Å and 1 Zn at 1.98 Å", "O4": "1 As at 1.70 Å, 1 Zn at 2.04 Å and 1 Mn at 2.06 Å"}, "shortest_distances_of_other_pairs_Å": {"Zn–Mn": 2.96, "Mn–Mn": 3.06}, "lowest_mixture_of_other_formulas": [{"formula": "MnAs2O6", "space_group": "P-31m", "share_of_atoms": 0.338, "formation_energy_eV_per_atom": -1.639, "structure_is_from": "the Materials Project"}, {"formula": "Zn3(AsO4)2", "space_group": "P2_1/c", "share_of_atoms": 0.325, "formation_energy_eV_per_atom": -1.62, "structure_is_from": "the Materials Project"}, {"formula": "ZnMn2O4", "space_group": "I4_1/amd", "share_of_atoms": 0.175, "formation_energy_eV_per_atom": -1.969, "structure_is_from": "the Materials Project"}, {"formula": "Zn2Mn3O8", "space_group": "Pmn2_1", "share_of_atoms": 0.163, "formation_energy_eV_per_atom": -1.84, "structure_is_by_analogy": true}], "energy_above_that_mixture_meV_per_atom": 26}, "notes_on_the_results": {"notes": ["DFT reaches this structure both by itself and after a learned potential has taken the relaxation's first steps. No distortion of lower symmetry was looked for, except any that an order of spins or orbitals brings, so the crystal may be unstable against one.", "The crystal's relaxation began in space group P2_12_12_1 with 32 atoms in the primitive cell, and ended within 0.03 Å of the higher symmetry of space group Pnma.", "Through its 4 O, Zn shares edges with 2 Mn, and corners with 3 As. Through its 6 O, Mn shares edges with 2 Zn and 2 Mn, and corners with 4 As. Through its 4 O, As shares corners with 3 Zn and 4 Mn.", "No other structure of this formula was found to lie lower.", "The gap depends on the magnetic order: on the k-points of the final runs in r²SCAN+U, an order with opposed spins at +1.5 meV per Mn has a gap about 0.4 eV wider than the given order's.", "Occupations of the d shells' natural orbitals, out of 1 for each spin, with U = 1.7 eV on Mn: Mn, majority 1.00, 0.99 × 2, 0.98, 0.48 and minority 0.24, 0.13, 0.08, 0.07, 0.04.", "The electrons with a U may settle in several states, and this is the lowest that a search found in this cell.", "The band gap is indirect, from Γ to the zone-boundary point k = (0, 0.5, 0.5). Both edges of the gap belong to the majority spin. The least direct gap within one spin lies at the zone-boundary point k = (0, 0.5, 0.5). Here k is in the reciprocal axes of the conventional cell."]}, "run_times": {"relaxation_and_ground_state": ["The learned potential PET-OMat, first guess at the structure, which DFT may not use (32 atoms): 15 s on 4 vCPUs (AMD EPYC).", "r²SCAN+U single point, 5 runs (32 atoms, spin-polarised): from 28 s (24 k-points) to 44 s (3×3×3 k-mesh, light settings) on 4 vCPUs, summing to 2.9 min.", "r²SCAN+U single point (32 atoms, 24 k-points, spin-polarised): 4 s on one H100 GPU.", "r²SCAN+U single point, 15 runs (spin-polarised): from 10 s (32 atoms, 32 k-points, light settings) to 45 s (128 atoms, 8 k-points, light settings) on 16 vCPUs (AMD EPYC), summing to 5.3 min.", "r²SCAN+U search for the lowest filling of the orbitals, 3 runs (32 atoms, 8 k-points, spin-polarised, light settings): 19 to 63 s each on 4 vCPUs, summing to 1.7 min.", "r²SCAN+U relaxation, 6 runs (spin-polarised): from 33 s (32 atoms, 96 k-points, 2 steps) to 1.8 min (128 atoms, 8 k-points, 5 steps) on 16 vCPUs, summing to 8.0 min.", "r²SCAN+U relaxation, 3 runs (spin-polarised): from 6 s (32 atoms, 16 k-points, 7 steps) to 12 s (128 atoms, 24 k-points, 2 steps) on one H100 GPU, summing to 28 s.", "r²SCAN+U single point with band energies (32 atoms, 96 k-points, bands at 37 k-points, spin-polarised): 5 s on one H100 GPU.", "r²SCAN+U single point with band energies (32 atoms, 96 k-points, bands at 8 k-points, spin-polarised): 2.0 min on 4 vCPUs (Intel Xeon 6975P-C).", "Together these used 4.0 vCPU-hours and 37 s of an H100."]}}